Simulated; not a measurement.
{"formula": "La2MgTiO6", "space_group": "P2_1/c", "property": "relaxed structure and ground state", "method": {"name": "vdW-DF2", "program": "VASP 6.6.1", "in_general": "The crystal is relaxed with density functional theory in VASP, a plane-wave PAW code, using vdW-DF2, a nonlocal van der Waals functional, with spin. DFT starts from a learned potential's guess (PET-MAD or PET-OMat) where that lies near the starting structure, and from the starting structure too where the guess goes far. A few collinear magnetic orders are tried wherever a moment survives, and the relaxation keeps the starting symmetry unless such an order lowers it. All this is at 0 K, for perfectly ordered crystals, without zero-point energy, spin–orbit coupling or a Hubbard U. VASP gives the energies, forces and stresses, and our own optimiser moves the atoms and the cell, with the stress corrected for the finite cutoff."}, "structure": {"cell": {"a": 5.672, "b": 5.736, "c": 9.834, "beta": 125.15}, "sites": [["La", "4e", 0.2565, 0.0372, 0.7495], ["Mg", "2a", 0, 0, 0], ["Ti", "2d", 0.5, 0, 0.5], ["O", "4e", 0.1778, 0.0203, 0.257], ["O", "4e", 0.2598, 0.7041, 0.0409], ["O", "4e", 0.3397, 0.2178, 0.043]], "relaxed_in": "vdW-DF2", "starting_structure": "a measured one from the Crystallography Open Database", "before_relaxation": {"space_group": "P2_1/c", "cell": {"a": 5.547, "b": 5.562, "c": 9.603, "beta": 125.24}, "sites": [["La", "4e", 0.2562, 0.0296, 0.7504], ["Mg", "2a", 0, 0, 0], ["Ti", "2d", 0.5, 0, 0.5], ["O", "4e", 0.1819, 0.0136, 0.2556], ["O", "4e", 0.2623, 0.7013, 0.0328], ["O", "4e", 0.3345, 0.2379, 0.0552]]}}, "values": {"volume_Å3_per_atom": 13.08, "density_g_per_cm3": 5.66, "formation_energy_eV_per_atom": -3.621, "band_gap_eV": 3.05, "least_direct_gap_eV": 3.05, "magnetic_order": "none"}, "measured": ["Measured at an unlisted temperature: a = 5.547 Å, b = 5.562 Å, c = 9.603 Å and β = 125.24° (Lee et al., Journal of Materials Science. Letters 19, 131, 2000; COD 1521493). The relaxed volume is 8.1% larger. In the measured cell, the relaxed fractional coordinates put every atom within 0.18 Å of its measured place."], "notes_on_the_results": {"notes": ["Relaxed La₂MgTiO₆: space group P2_1/c, 20 atoms in the primitive cell, 13.08 Å³ per atom, 5.66 g/cm³", "Neighbours: La has 8 O at 2.45 to 2.84 Å [2 more O at 3.24 to 3.26 Å]. Mg has 6 O (4 at 2.12 and 2 at 2.13 Å) [MgO₆ octahedron]. Ti has 6 O (2 at 2.00, 2 at 2.01 and 2 at 2.02 Å) [TiO₆ octahedron]. O1 has 1 Ti at 2.01 Å, 1 Mg at 2.12 Å and 2 La at 2.45 and 2.59 Å. O2 has 1 Ti at 2.00 Å, 1 Mg at 2.13 Å and 3 La (1 at 2.48, 1 at 2.73 and 1 at 2.83 Å). O3 has 1 Ti at 2.02 Å, 1 Mg at 2.12 Å and 3 La (1 at 2.48, 1 at 2.72 and 1 at 2.84 Å). The shortest La–Mg distance is 3.33 Å, La–Ti 3.33 Å and La–La 3.98 Å.", "Formation energy: −3.621 eV per atom, from double hcp La (space group P6_3/mmc), hcp Mg (space group P6_3/mmc), hcp Ti (space group P6_3/mmc) and O₂ molecules.", "Magnetism: no moments survive from a start with parallel spins.", "Band gap (vdW-DF2): 3.05 eV, direct, at Γ."]}, "run_times": {"this_calculation": ["VASP, vdW-DF2 single point, 2 runs (20 atoms): 1.8 min (24 k-points, spin-polarised, light settings) and 3.3 min (72 k-points) on 32 vCPUs.", "The learned potential PET-OMat, finite-difference Hessian to precondition DFT's relaxation (20 atoms): 11 s on 4 vCPUs (AMD EPYC).", "VASP, vdW-DF2 relaxation (20 atoms, 24 k-points, 7 steps): 6.3 min on 32 vCPUs (AMD EPYC).", "VASP, vdW-DF2 single point with band energies (20 atoms, 36 k-points, bands at 116 k-points): 12 min on 32 vCPUs (AMD EPYC).", "Together these used 13 vCPU-hours."]}}